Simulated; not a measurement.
{"material": "amorphous SiO₂/largely crystalline HfO₂ with an oxide layer of 50% Ge and 50% V, at 3.6×10¹⁴ cations/cm²", "family": "thinner and thicker dipole layers between amorphous silica and largely crystalline hafnia", "design": {"dopant": "V", "codopant": "Ge", "share": 50, "cations": 4}, "added_cations_1e14_per_cm2": {"Ge": 1.81, "V": 1.81}, "method": "Learned potentials made this structure. NEP89 quenched the two films, and PET-MAD relaxed them, and then, with every mass set to 25 u, melted the middle of the stack at 5000 K, held it at 3200 K for 4.5 ps, cooled it to 1400 K in 9 ps and then to 100 K, and relaxed it. r²SCAN at 500 eV (PAW, Γ point, dipole correction) then relaxed it for up to 12 steps, towards 0.12 eV/Å. Atoms tagged 0 stayed where the potentials put them, and those tagged 2 moved as one body. The undoped stacks' and crystalline oxides' values were calculated beforehand in the DFT code, with the same PAW files. A threshold shift is the vacuum step of a blank, which is the same stack with a layer of HfO₂, less this stack's. The blank's layer has as many cations as this one. What HSE06 adds to the blank is taken from a blank with eight. No cell was tested for whether bonds still join the silica to the hafnia.", "check_against_measurements": "At this dose the method failed its check. With La, Al and Y, mean shifts from the blank were 0.165 V off, where predicting no shift gives 0.166, though the three came out in the measured order. From the stack with no layer, which wasn't the check's zero, they were 0.05 V off. The measured values were interpolated or scaled from other doses, and the other elements and quantities are unchecked at this one. No measured shift was compared for Ge. No measured shift was compared for V.", "limits": "There is no silicon channel, gate metal or fixed charge, and the layer was put at the interface by hand. The potentials have no explicit long-range electrostatics. PET-MAD's energies favour large dipoles more than r²SCAN's do, so it probably exaggerates differences between layers. The slab's free faces can set its gap. The melt's height is fixed by an assumed volume for each oxide, which the added thickness mostly repeats.", "note": "This is one small glass. Its step scatters from glass to glass by 0.6 to 1.2 V, depending on the layer, so only the mean of many is a prediction. A state's shares are as the DFT code divides it among the atoms, and another division would give other shares.", "zero_of_the_shifts": "The blank only adds HfO₂ to HfO₂, which should shift nothing, yet its vacuum step lies 0.21 ± 0.05 V from that of the stack with no layer, for an unknown cause. So the zero of these shifts is unsure by about that much, and those from the blank were mostly more negative than the measured ones. This layer's mean shift is negative from the blank and positive from the stack with no layer, so the calculation doesn't show which way it moves a threshold.", "threshold_shift_of_all_cells_V": {"mean": -0.14, "standard_error": 0.072, "cells": 121, "mean_from_the_stack_with_no_layer": 0.063}, "r2SCAN": {"vacuum_step_hafnia_less_silica_eV": -1.95, "slab_gap_eV": 1.931, "highest_filled_state_shares": {"O": 0.94, "Si": 0.0, "Hf": 0.05, "Ge": 0.0, "V": 0.01}, "lowest_empty_state_shares": {"O": 0.28, "Si": 0.0, "Hf": 0.04, "Ge": 0.0, "V": 0.68}, "threshold_shift_V": 0.248, "largest_force_left_eV_per_angstrom": 0.078, "dopants": {"Ge": {"effective_coordination_number": 4.42, "oxygen_bond_angstrom": 1.793, "share_of_its_oxygens_on_Si": 0.11, "share_of_its_oxygens_on_Hf": 0.89}, "V": {"effective_coordination_number": 4.0, "oxygen_bond_angstrom": 1.743, "share_of_its_oxygens_on_Si": 0.22, "share_of_its_oxygens_on_Hf": 0.78}}, "Si_O_Si_bridges": 44, "oxygens_on_one_Si": 8, "O_O_bonds": 0}, "structure_from_the_learned_potentials": {"cell_angstrom": [10.5, 10.5, 28.0], "elements": "O Si Si O O Si Si O O Si O O Si O O O O O Si O O O O O O O O O Si O O Si O O O Si Si O O O Si O O O Si O O Si O O Si Si Si O Si O O O O Si O O Si Si Si O Si Si O O O O O O Hf O Hf Hf O O O O Hf Hf O Hf O O O O O O Hf Hf O O Hf Hf O O Hf O O Hf Hf O O O O Hf Hf O O Hf O O Hf O O O O O Hf O O Hf O Hf O Hf O O O O Hf O O O Hf O O O O Hf Ge O O O Ge O V O O O V O O", "tags": "0111010000010110100011110101010100000000111101111010001110010101110110011122112221212211122212112211221222211112112111221212121112222212112211211111111111111", "positions_angstrom": [[0.079, 10.281, 7.588], [5.357, 1.848, 13.721], [7.911, 5.608, 9.035], [0.837, 3.708, 9.747], [1.404, 2.57, 7.384], [6.616, 3.647, 8.921], [5.028, 10.358, 6.952], [2.867, 2.865, 5.274], [10.083, 4.404, 7.608], [9.795, 4.608, 5.996], [2.537, 8.238, 8.356], [8.142, 4.009, 9.457], [1.362, 2.436, 5.763], [7.91, 9.182, 12.976], [4.095, 0.739, 10.546], [9.0, 10.304, 5.429], [7.737, 7.322, 15.485], [5.268, 10.115, 8.532], [1.043, 3.939, 8.184], [8.203, 4.44, 5.645], [8.969, 6.548, 9.887], [3.989, 1.606, 14.521], [1.087, 1.715, 11.494], [8.857, 9.011, 8.928], [4.459, 1.349, 6.649], [9.584, 0.648, 12.739], [0.972, 0.906, 5.372], [4.06, 8.517, 10.362], [0.024, 10.211, 5.951], [1.071, 4.286, 12.286], [4.045, 9.175, 6.419], [4.454, 2.295, 10.838], [6.815, 3.069, 7.428], [0.403, 8.743, 5.429], [2.076, 5.134, 7.789], [9.358, 0.05, 8.64], [3.682, 5.298, 8.011], [0.218, 3.483, 5.236], [10.279, 6.094, 5.547], [7.656, 1.917, 5.31], [3.039, 7.454, 9.708], [10.36, 6.986, 12.18], [0.723, 6.103, 14.455], [3.114, 3.195, 10.775], [0.621, 7.326, 6.17], [3.662, 5.943, 9.537], [5.084, 2.531, 12.282], [4.888, 9.882, 10.114], [6.096, 9.658, 11.186], [2.228, 7.192, 5.959], [9.044, 10.006, 13.781], [4.264, 2.882, 6.12], [7.805, 0.562, 6.174], [8.265, 0.832, 7.719], [10.467, 0.553, 11.393], [5.579, 2.766, 9.755], [6.271, 5.278, 8.93], [6.435, 10.212, 6.17], [4.238, 3.925, 7.378], [1.03, 8.094, 11.784], [4.31, 6.599, 7.258], [8.175, 6.575, 7.697], [3.308, 7.849, 6.968], [1.529, 3.231, 11.122], [9.275, 7.498, 8.539], [9.649, 0.83, 10.005], [7.058, 3.302, 5.857], [6.351, 9.515, 12.792], [1.73, 7.275, 10.601], [5.545, 3.432, 5.241], [0.199, 7.421, 7.754], [8.97, 4.866, 13.461], [4.616, 7.272, 19.032], [3.018, 7.099, 15.458], [4.304, 3.778, 21.238], [0.422, 3.781, 22.713], [5.532, 9.057, 18.264], [1.383, 8.319, 14.805], [5.72, 5.533, 20.755], [3.19, 5.528, 20.95], [2.864, 0.277, 22.761], [10.163, 8.924, 14.143], [6.968, 2.027, 22.339], [0.445, 5.443, 18.592], [8.441, 5.529, 20.951], [6.969, 9.027, 22.339], [10.094, 9.01, 17.032], [4.864, 0.281, 19.201], [7.342, 6.709, 18.441], [8.113, 7.277, 22.762], [5.673, 3.781, 22.71], [5.717, 2.031, 20.753], [3.154, 3.828, 17.589], [1.719, 9.026, 22.34], [4.705, 10.115, 16.823], [9.63, 3.815, 19.005], [1.719, 5.527, 22.341], [4.306, 7.279, 21.24], [7.458, 9.295, 17.752], [2.139, 5.643, 17.464], [1.719, 2.027, 22.339], [0.423, 0.281, 22.712], [1.686, 3.712, 18.985], [9.556, 3.778, 21.239], [9.555, 7.28, 21.239], [0.422, 7.283, 22.715], [0.468, 2.032, 20.755], [9.726, 2.1, 17.161], [1.918, 0.312, 18.461], [8.714, 7.396, 17.224], [5.842, 5.534, 18.68], [3.191, 9.027, 20.951], [5.862, 5.732, 14.463], [7.365, 4.495, 14.634], [8.114, 0.277, 22.761], [9.916, 5.866, 16.994], [8.772, 0.194, 17.093], [4.45, 3.776, 19.183], [2.864, 7.275, 22.763], [3.19, 2.03, 20.95], [5.221, 7.665, 16.582], [8.44, 9.029, 20.951], [3.298, 0.815, 16.184], [2.865, 3.777, 22.764], [2.398, 8.104, 17.823], [9.554, 0.279, 21.237], [4.526, 2.38, 17.081], [5.652, 2.062, 18.652], [9.869, 0.245, 19.034], [4.304, 0.279, 21.238], [5.672, 0.282, 22.711], [0.47, 5.533, 20.756], [8.441, 2.029, 20.949], [5.672, 7.282, 22.714], [0.814, 9.17, 18.671], [0.469, 9.032, 20.755], [2.002, 9.982, 15.525], [6.06, 0.425, 13.481], [6.969, 5.527, 22.34], [5.719, 9.031, 20.756], [7.402, 1.598, 17.771], [6.955, 3.781, 18.815], [8.115, 3.777, 22.763], [0.756, 1.946, 18.537], [8.368, 3.217, 17.802], [2.068, 8.309, 12.993], [7.924, 4.217, 16.452], [10.139, 7.322, 19.103], [6.037, 7.376, 15.01], [4.529, 5.328, 17.117], [3.423, 6.937, 17.036], [8.546, 0.192, 15.156], [1.974, 2.347, 16.838], [5.539, 8.378, 13.654], [0.027, 5.518, 13.093], [0.514, 9.529, 11.245], [6.454, 2.821, 14.398]]}, "structure_after_r2SCAN": {"cell_angstrom": [10.5, 10.5, 28.0], "elements": "O Si Si O O Si Si O O Si O O Si O O O O O Si O O O O O O O O O Si O O Si O O O Si Si O O O Si O O O Si O O Si O O Si Si Si O Si O O O O Si O O Si Si Si O Si Si O O O O O O Hf O Hf Hf O O O O Hf Hf O Hf O O O O O O Hf Hf O O Hf Hf O O Hf O O Hf Hf O O O O Hf Hf O O Hf O O Hf O O O O O Hf O O Hf O Hf O Hf O O O O Hf O O O Hf O O O O Hf Ge O O O Ge O V O O O V O O", "tags": "0111010000010110100011110101010100000000111101111010001110010101110110011122112221212211122212112211221222211112112111221212121112222212112211211111111111111", "positions_angstrom": [[0.079, 10.281, 7.588], [5.541, 1.853, 13.697], [7.944, 5.608, 9.052], [0.88, 3.734, 9.754], [1.404, 2.57, 7.384], [6.67, 3.641, 8.927], [5.028, 10.358, 6.952], [2.867, 2.865, 5.274], [10.083, 4.404, 7.608], [9.795, 4.608, 5.996], [2.537, 8.238, 8.356], [8.199, 4.007, 9.443], [1.362, 2.436, 5.763], [8.132, 9.233, 13.004], [4.271, 0.69, 10.664], [9.0, 10.304, 5.429], [8.12, 7.594, 15.572], [5.268, 10.115, 8.532], [1.043, 3.939, 8.184], [8.203, 4.44, 5.645], [8.996, 6.552, 9.904], [4.272, 1.617, 14.637], [1.16, 1.762, 11.474], [8.858, 9.015, 8.94], [4.459, 1.349, 6.649], [9.695, 0.742, 12.761], [0.972, 0.906, 5.372], [4.136, 8.499, 10.344], [0.024, 10.211, 5.951], [1.317, 4.353, 12.257], [4.045, 9.175, 6.419], [4.56, 2.272, 10.864], [6.815, 3.069, 7.428], [0.403, 8.743, 5.429], [2.076, 5.134, 7.789], [9.358, 0.05, 8.64], [3.682, 5.298, 8.011], [0.218, 3.483, 5.236], [10.279, 6.094, 5.547], [7.656, 1.917, 5.31], [3.082, 7.465, 9.7], [10.502, 7.047, 12.248], [1.002, 6.158, 14.455], [3.211, 3.141, 10.675], [0.621, 7.326, 6.17], [3.677, 5.939, 9.535], [5.106, 2.6, 12.329], [5.005, 9.839, 10.128], [6.263, 9.526, 11.138], [2.228, 7.192, 5.959], [9.243, 10.081, 13.825], [4.264, 2.882, 6.12], [7.805, 0.562, 6.174], [8.265, 0.832, 7.719], [10.536, 0.607, 11.389], [5.696, 2.717, 9.787], [6.305, 5.267, 8.969], [6.435, 10.212, 6.17], [4.238, 3.925, 7.378], [1.15, 8.167, 11.808], [4.31, 6.599, 7.258], [8.182, 6.578, 7.717], [3.308, 7.849, 6.968], [1.647, 3.255, 11.085], [9.283, 7.503, 8.55], [9.682, 0.825, 10.009], [7.058, 3.302, 5.857], [6.564, 9.497, 12.746], [1.786, 7.323, 10.611], [5.545, 3.432, 5.241], [0.199, 7.421, 7.754], [9.273, 4.837, 13.462], [5.072, 7.368, 19.126], [3.307, 7.182, 15.488], [4.799, 3.866, 21.31], [0.917, 3.869, 22.785], [5.948, 9.144, 18.336], [1.66, 8.404, 14.799], [6.214, 5.621, 20.827], [3.685, 5.616, 21.022], [3.359, 0.365, 22.833], [10.435, 9.069, 14.177], [7.462, 2.115, 22.411], [0.861, 5.528, 18.647], [8.936, 5.617, 21.022], [7.463, 9.115, 22.411], [10.529, 9.099, 17.065], [5.314, 0.368, 19.275], [7.741, 6.768, 18.44], [8.608, 7.365, 22.834], [6.168, 3.869, 22.782], [6.212, 2.119, 20.825], [3.565, 3.918, 17.658], [2.214, 9.114, 22.412], [5.132, 10.198, 16.898], [10.07, 3.862, 19.047], [2.213, 5.615, 22.413], [4.8, 7.367, 21.312], [7.888, 9.384, 17.87], [2.534, 5.734, 17.536], [2.213, 2.116, 22.41], [0.918, 0.369, 22.784], [2.118, 3.793, 19.059], [10.051, 3.866, 21.31], [10.05, 7.368, 21.311], [0.917, 7.371, 22.787], [0.963, 2.12, 20.827], [10.156, 2.137, 17.2], [2.363, 0.39, 18.4], [9.126, 7.494, 17.281], [6.232, 5.628, 18.747], [3.686, 9.115, 21.022], [6.345, 5.791, 14.589], [7.693, 4.398, 14.621], [8.609, 0.365, 22.833], [10.281, 5.922, 17.077], [9.176, 0.252, 17.138], [4.898, 3.872, 19.25], [3.358, 7.363, 22.835], [3.685, 2.118, 21.021], [5.557, 7.751, 16.6], [8.935, 9.117, 21.022], [3.64, 0.841, 16.327], [3.359, 3.865, 22.836], [2.848, 8.203, 17.902], [10.049, 0.367, 21.309], [4.909, 2.435, 17.177], [6.084, 2.154, 18.713], [10.345, 0.321, 19.101], [4.798, 0.367, 21.31], [6.167, 0.37, 22.783], [0.964, 5.621, 20.828], [8.936, 2.117, 21.021], [6.167, 7.37, 22.786], [1.246, 9.254, 18.721], [0.964, 9.12, 20.826], [2.412, 9.994, 15.538], [6.202, 0.441, 13.32], [7.464, 5.615, 22.412], [6.214, 9.119, 20.828], [7.851, 1.657, 17.901], [7.38, 3.898, 18.779], [8.609, 3.865, 22.835], [1.184, 2.039, 18.57], [8.805, 3.274, 17.832], [2.257, 8.385, 12.961], [8.397, 4.134, 16.375], [10.574, 7.419, 19.158], [6.449, 7.463, 15.06], [4.92, 5.429, 17.175], [3.812, 7.038, 17.035], [8.772, 0.249, 15.224], [2.359, 2.468, 16.891], [5.825, 8.374, 13.695], [0.29, 5.563, 13.102], [0.6, 9.588, 11.279], [6.708, 2.788, 14.315]]}, "run_times": ["melt and quench of 2 cells with the learned potential PET-MAD, 64 runs (157 atoms): 1,964 to 4,456 s each on 4 vCPUs (AMD EPYC, Intel Xeon).", "r²SCAN relaxation, 128 runs (157 atoms): 90 to 927 s each on 16 vCPUs (AMD EPYC, Intel Xeon).", "HSE06 single point, 4 runs (157 atoms): 409 to 701 s each on 16 vCPUs (AMD EPYC)."]}